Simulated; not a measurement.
{"formula": "Cu2CdO3", "space_group": "Pmmn", "property": "effective masses", "method": {"name": "r²SCAN without spin–orbit coupling or phonons, as the bare bands' conductivity masses, averaged over each edge's carriers at 300 K", "program": "The DFT code and BoltzTraP2 26.3.1", "known_error": "We have no test on magnets, whose masses depend strongly on the functional."}, "notes": ["A carrier's mass is the harmonic mean over directions.", "The distance to the next band is the least at one k-point, among the states within 0.1 eV of the edge.", "The moments are held in their order, which a real crystal may have lost at 300 K. Another order, even of nearly the same energy, can halve or double a heavy mass.", "The remaining notes are on the crystal's structure and ground state.", "r²SCAN can choose the wrong magnetic order, or give one to a crystal that really has none."], "caution": "Some of these results are doubtful; see the notes after them.", "structure": {"origin_choice": 2, "cell": {"a": 3.975, "b": 9.944, "c": 3.587}, "sites": [["Cu", "4e", 0.25, 0.5849, 0.153], ["Cd", "2a", 0.25, 0.25, 0.3292], ["O", "2b", 0.25, 0.75, 0.4189], ["O", "4e", 0.25, 0.0813, 0.887]], "relaxed_in": "r²SCAN", "starting_structure": "a calculated one from the Materials Project"}, "values": {"electron_mass_mₑ": 2.5, "electron_masses_by_direction_mₑ": {"along a": 0.96, "along b": 9.8, "along c": 18}, "electron_density_of_states_mass_mₑ": 7.2, "effective_density_of_conduction_states_at_300_K_per_cm3": 4.8e+20, "distance_to_the_next_conduction_band_of_its_spin_eV": 0.0, "hole_mass_mₑ": 1.3, "hole_masses_by_direction_mₑ": {"along a": 0.47, "along b": 8.6, "along c": 25}, "hole_density_of_states_mass_mₑ": 8.8, "effective_density_of_valence_states_at_300_K_per_cm3": 6.6e+20, "distance_to_the_next_valence_band_of_its_spin_eV": 0.0}, "ground_state": {"method": "r²SCAN", "program": "dft", "energy_above_hull_meV_per_atom": 40, "magnetic_order": "antiferromagnetic"}, "notes_on_the_results": {"notes": ["The gap of these bands, 1.18 eV, is well under HSE06's, 2.51, but HSE06 can overstate the gaps of such compounds, so either may be the nearer.", "The magnetic cell is twice as large as the crystal's primitive cell. That folds the bands, so the next band can be the same one, brought from another wavevector.", "The remaining notes are on the crystal's structure and ground state.", "Without a U, the gap in r²SCAN of a compound with moments on an open d shell can be several times too narrow."]}, "run_times": {"this_property": ["r²SCAN single point with band energies, 7 runs (24 atoms, 144 k-points, spin-polarised): from 21 s (bands at 64 k-points) to 2.5 min (bands at 320 k-points) on 16 vCPUs (Intel Xeon), summing to 10 min.", "BoltzTraP2, band interpolation and Boltzmann transport (24 atoms, 16 bands, 781 irreducible k-points): 36 s on 4 vCPUs (AMD EPYC).", "Together these used 2.8 vCPU-hours."]}}